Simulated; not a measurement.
{"formula": "C12H17NO7", "space_group": "C2", "property": "orbital make-up of the electronic states", "method": {"name": "r²SCAN+rVV10, with Löwdin's projections of the states", "program": "our DFT code", "known_error": "In our tests on 61 crystals, our DFT code and VASP agreed within 0.05 eV on a centre and 1 point on a share nine times in ten, but another choice of orbitals often changes a share by 10 to 60% of itself, and typically moves a centre by 0.1 eV, or by 0.3 for an early metal's d and 0.7 for a metal's p."}, "notes": ["Our DFT code projects the states on free atoms' orbitals, made orthogonal by Löwdin's method, and our own script averages over energy, so counts and shares are approximate.", "A shell's centre is the mean energy of the middle 80% of its filled states, over all its element's atoms, and its marks are the means around their 10% and 90% points. Its count includes its share of the bonds, so a formally empty shell has one too.", "Energies are from the valence-band top, and states are counted down to −12 eV. A shell may have gaps between its marks, so its centre is a mean and needn't be a level. Weight in a distant band can pull a mark far out, and the centre too.", "The shares of the highest filled and the lowest empty state are means over any states that are degenerate with them. Those within 0.3 eV can differ, since a flatter band nearby can outweigh that state.", "The rest of the states lies in shells that aren't named, such as most elements' outer s, or in no orbital, as between the atoms.", "The remaining notes are on the crystal's structure and ground state.", "In a crystal of molecules, the gap in r²SCAN+rVV10 was typically 35 to 45% narrower than by G₀W₀ in our tests."], "caution": "Some of these results are doubtful; see the notes after them.", "structure": {"cell": {"a": 17.56, "b": 7.64, "c": 11.401, "beta": 120.61}, "sites": [["C", "4c", 0.0193, -0.0011, 0.3418], ["C", "4c", 0.0341, 0.1936, 0.3689], ["C", "4c", 0.0393, 0.4838, 0.7092], ["C", "4c", 0.0494, 0.5495, 0.3112], ["C", "4c", 0.0493, 0.2886, 0.7344], ["C", "4c", 0.0649, 0.6114, 0.9056], ["C", "4c", 0.1274, 0.4231, 0.3844], ["C", "4c", 0.1369, 0.0424, 0.751], ["C", "4c", 0.169, 0, 0.8994], ["C", "4c", 0.2051, 0.9945, 0.7132], ["C", "4c", 0.2215, 0.9814, 0.246], ["C", "4c", 0.2458, 0.4102, 0.6145], ["H", "4c", 0.0159, 0.9678, 0.2451], ["H", "4c", 0.0495, 0.2212, 0.473], ["H", "4c", 0.0516, 0.5215, 0.6281], ["H", "4c", 0.0631, 0.6245, 0.1357], ["H", "4c", 0.0589, 0.2642, 0.8362], ["H", "4c", 0.0697, 0.6713, 0.3691], ["H", "4c", 0.0733, 0.9249, 0.423], ["H", "4c", 0.1183, 0.0169, 0.9266], ["H", "4c", 0.1835, 0.8816, 0.1703], ["H", "4c", 0.179, 0.4524, 0.3612], ["H", "4c", 0.1848, 0.0436, 0.6116], ["H", "4c", 0.1906, 0.8641, 0.9198], ["H", "4c", 0.2112, 0.8525, 0.7133], ["H", "4c", 0.2252, 0.0838, 0.9645], ["H", "4c", 0.1771, 0.09, 0.2326], ["H", "4c", 0.225, 0.5279, 0.7674], ["H", "4c", 0.2314, 0.5513, 0.2129], ["O", "4c", 0.0588, 0.9483, 0.6588], ["O", "4c", 0.1062, 0.2471, 0.353], ["O", "4c", 0.1042, 0.5722, 0.8328], ["O", "4c", 0.1073, 0.6655, 0.0224], ["O", "4c", 0.1221, 0.2271, 0.7256], ["O", "4c", 0.1609, 0.4591, 0.5264], ["O", "4c", 0.2114, 0.8235, 0.42], ["N", "4c", 0.0228, 0.5803, 0.1699]], "relaxed_in": "r²SCAN+rVV10", "starting_structure": "a measured one from the Crystallography Open Database"}, "values": {"filled_shells": {"C 2p": {"electrons_per_atom": 2.5, "centre_eV": -5.0, "lower_mark_eV": -8.9, "upper_mark_eV": -2.1}, "H 1s": {"electrons_per_atom": 0.7, "centre_eV": -4.96, "lower_mark_eV": -10.2, "upper_mark_eV": -2.0}, "O 2p": {"electrons_per_atom": 4.5, "centre_eV": -3.5, "lower_mark_eV": -8.2, "upper_mark_eV": -0.5}, "N 2p": {"electrons_per_atom": 3.9, "centre_eV": -5.09, "lower_mark_eV": -10.0, "upper_mark_eV": -0.5}}, "shares_within_0.3_eV_of_the_valence_band_top_percent": {"O 2p": 64, "C 2p": 22, "H 1s": 7, "N 2p": 4, "the rest": 3}, "shares_within_0.3_eV_of_the_conduction_band_bottom_percent": {"C 2p": 50, "O 2p": 29, "H 1s": 12, "the rest": 9}, "shares_of_the_highest_filled_state_percent": {"O 2p": 68, "C 2p": 23, "H 1s": 4, "N 2p": 3, "the rest": 2}, "shares_of_the_lowest_empty_state_percent": {"C 2p": 43, "O 2p": 24, "H 1s": 15, "the rest": 18}}, "ground_state": {"method": "r²SCAN+rVV10", "program": "our DFT code", "energy_above_hull_meV_per_atom": 209, "magnetic_order": "none"}, "notes_on_the_results": {"notes": ["What a shell has below the lowest energy that is counted, as in the 2s bands of N, O and F, is left out, so its count can be short. That limit may run through a band here, so the marks and centres of H 1s and N 2p may depend on it.", "The remaining notes are on the crystal's structure and ground state.", "Its volume ends 5% smaller than in the measured structure from which it began. The calculation leaves out thermal and zero-point expansion."]}, "run_times": {"this_property": ["Our DFT code, r²SCAN+rVV10 single point with density of states (74 atoms, 4×4×4 k-mesh, 9×9×9 k-mesh for the density of states): 10 min on 16 vCPUs (Intel Xeon)."]}}